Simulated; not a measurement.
{"formula": "LiFeGe2O6", "space_group": "C2/c", "property": "band gap and magnetic moments under pressure", "method": {"name": "r²SCAN+U (U = 2.5 eV on Fe), from cells of slightly less and more volume with the shape and atoms relaxed, at 0 K", "program": "dft", "known_error": "In our tests of r²SCAN on nine mostly stiff crystals without moments, the gap's dE/d ln V was on average 1.0 eV from the measured one and its dE/dP 7 meV per GPa, though a soft crystal's error per GPa can be many times that, and those tests say nothing of a magnet's slopes."}, "notes": ["The remaining notes are on the crystal's structure and ground state.", "In our tests on oxides, the gap in r²SCAN with a U missed measured ones by 0.5 eV on average, and was about as often too wide as too narrow.", "r²SCAN+U can choose the wrong magnetic order, or give one to a crystal that really has none."], "caution": "The crystal's structure or ground state is in some doubt; see the notes after the results.", "structure": {"cell": {"a": 9.68, "b": 8.848, "c": 5.223, "beta": 102.96}, "sites": [["Li", "4e", 0, 0.2361, 0.25], ["Fe", "4e", 0, 0.6019, 0.25], ["Ge", "8f", 0.2009, 0.0921, 0.7812], ["O", "8f", 0.1124, 0.4183, 0.1263], ["O", "8f", 0.1226, 0.2534, 0.63], ["O", "8f", 0.1402, 0.0639, 0.0735]], "relaxed_in": "r²SCAN+U (U = 2.5 eV on Fe)", "starting_structure": "a calculated one from the Materials Project"}, "values": {"gap_slope_with_pressure_meV_per_GPa": -19.2, "gap_slope_with_log_volume_eV": 1.55, "least_direct_gap_slope_with_log_volume_eV": 1.12, "log_moment_slope_with_log_volume": 0.07, "hydrostatic_bulk_modulus_GPa": 80.4}, "ground_state": {"method": "r²SCAN+U", "program": "dft", "energy_above_hull_meV_per_atom": 13, "band_gap_eV": 2.9, "magnetic_order": "antiferromagnetic"}, "notes_on_the_results": {"notes": ["With 2% less and more volume (steps of 0.02 in ln V), and the shape and atoms relaxed, in the same magnetic order, the pressure changes by +1.82 and −1.39 GPa, which is a bulk modulus of 80.4 GPa. Each 1% of volume changes a by 0.43%, b by 0.32% and c by 0.43%, and the angles too.", "The r²SCAN+U gap changes by −33 meV when squeezed and by +29 meV when stretched, so dE/d ln V is 1.55 eV and dE/dP is −19.2 meV per GPa.", "The least direct gap changes by −25 meV when squeezed and by +20 meV when stretched, so its dE/d ln V is 1.12 eV and its dE/dP is −13.9 meV per GPa.", "The integral of the spin density's size, which is 0.48 μB per atom, changes by −0.13% when squeezed and by +0.14% when stretched, so d ln m/d ln V is 0.07.", "The remaining notes are on the crystal's structure and ground state.", "Another structure of this formula, a measured one (COD 9013617) in space group P2_1/c, lies 5 meV per atom below the crystal."]}, "run_times": {"this_property": ["r²SCAN+U relaxation in a fixed cell, 9 runs (20 atoms, 196 k-points, spin-polarised): from 60 s (4 steps) to 2.2 min (6 steps) on 16 vCPUs (AMD EPYC), summing to 13 min.", "r²SCAN+U single point with band energies, 3 runs (20 atoms, 196 k-points, bands at 59 k-points, spin-polarised): 38 to 54 s each on 16 vCPUs (AMD EPYC), summing to 2.2 min.", "Together these used 4.1 vCPU-hours."]}}